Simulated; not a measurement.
{"material": "amorphous SiO₂/largely crystalline HfO₂ with an oxide layer of 50% In and 50% Zr", "family": "dipole layers between amorphous silica and largely crystalline hafnia", "design": {"dopant": "Zr", "codopant": "In", "share": 50}, "added_cations_1e14_per_cm2": {"In": 3.63, "Zr": 3.63}, "method": "Learned potentials made this structure. NEP89 quenched the two films, and PET-MAD relaxed them, and then, with every mass set to 25 u, melted the middle of the stack at 5000 K, held it at 3200 K for 4.5 ps, cooled it to 1400 K in 9 ps and then to 100 K, and relaxed it. r²SCAN at 500 eV (PAW, Γ point, dipole correction) then relaxed it for up to 12 steps, towards 0.12 eV/Å. Atoms tagged 0 stayed where the potentials put them, and those tagged 2 moved as one body. The undoped stacks' and crystalline oxides' values were calculated beforehand in the DFT code, with the same PAW files. A threshold shift is the vacuum step of a blank, which is the same stack with a layer of HfO₂, less this stack's.", "check_against_measurements": "This method missed its check: for six elements, differences between mean shifts were 0.32 V off, where 0.25 was allowed and predicting no change gives 0.44. That supports a large change's direction, and not its size. The other quantities are unchecked. No measured shift was compared for In. No measured shift was compared for Zr.", "limits": "There is no silicon channel, gate metal or fixed charge, and the layer was put at the interface by hand. The potentials have no explicit long-range electrostatics. PET-MAD's energies favour large dipoles more than r²SCAN's do, so it probably exaggerates differences between layers. The slab's free faces can set its gap. The melt's height is fixed by an assumed volume for each oxide, which the added thickness mostly repeats.", "note": "This is one small glass. Its step scatters from glass to glass by 0.6 to 1.2 V, depending on the layer, so only the mean of many is a prediction. A state's shares are as the DFT code divides it among the atoms, and another division would give other shares.", "zero_of_the_shifts": "The blank only adds HfO₂ to HfO₂, which should shift nothing, yet its vacuum step lies 0.26 ± 0.05 V from that of the stack with no layer, for an unknown cause. So the zero of these shifts is unsure by about that much, and those from the blank were mostly more negative than the measured ones. This layer's mean shift is negative from the blank and positive from the stack with no layer, so the calculation doesn't show which way it moves a threshold.", "threshold_shift_of_all_cells_V": {"mean": -0.121, "standard_error": 0.066, "cells": 128, "mean_from_the_stack_with_no_layer": 0.144}, "r2SCAN": {"vacuum_step_hafnia_less_silica_eV": -1.656, "slab_gap_eV": 3.932, "highest_filled_state_shares": {"Si": 0.01, "O": 0.96, "Hf": 0.02, "Zr": 0.01, "In": 0.01}, "lowest_empty_state_shares": {"Si": 0.02, "O": 0.51, "Hf": 0.17, "Zr": 0.08, "In": 0.22}, "threshold_shift_V": -0.366, "largest_force_left_eV_per_angstrom": 0.118, "dopants": {"In": {"effective_coordination_number": 4.86, "oxygen_bond_angstrom": 2.138, "share_of_its_oxygens_on_Si": 0.35, "share_of_its_oxygens_on_Hf": 0.75}, "Zr": {"effective_coordination_number": 5.31, "oxygen_bond_angstrom": 2.093, "share_of_its_oxygens_on_Si": 0.19, "share_of_its_oxygens_on_Hf": 0.9}}, "Si_O_Si_bridges": 41, "oxygens_on_one_Si": 14, "O_O_bonds": 0}, "structure_from_the_learned_potentials": {"cell_angstrom": [10.5, 10.5, 29.0], "elements": "Si O Si O Si O Si Si O O O Si O Si O O O Si O O O O Si O Si O O O O Si O O O O O O Si Si Si Si Si O O O O O Si O O O O O O O O O Si O O O Si Si O O O Si O Si O O Si Si O O Hf Hf O O Hf O Hf O O O O Hf Hf O Hf O Hf O O Hf O O O O O Hf O Hf O O O O Hf O O O O Hf O O Hf O O Hf Hf O O Hf O Hf Hf O Hf O O O Hf O O O Hf O O O O O O Hf Hf O O Zr In O In O O O O O O O O O In O O Zr O Zr Zr In", "tags": "0101000011111101111111011001100100101110100001111000001000010100110100101212211221211221122211122111212111112212111122111222121212212212221212221111111111111111111111", "positions_angstrom": [[3.743, 9.258, 7.213], [4.874, 3.762, 11.077], [0.996, 9.025, 6.372], [4.67, 1.201, 10.841], [5.669, 6.847, 7.379], [3.729, 0.395, 7.427], [1.188, 6.043, 6.052], [9.689, 3.949, 5.821], [6.266, 8.15, 14.755], [4.744, 10.162, 13.112], [2.799, 3.623, 13.518], [8.719, 0.746, 9.118], [1.478, 7.537, 10.249], [1.572, 4.093, 10.772], [6.398, 7.084, 8.804], [5.868, 6.025, 12.432], [6.611, 1.598, 12.68], [7.418, 5.548, 12.276], [0.413, 4.561, 9.762], [8.401, 9.658, 9.299], [8.264, 6.658, 13.101], [0.697, 3.589, 12.033], [3.985, 4.706, 6.174], [4.158, 6.178, 14.245], [1.184, 3.741, 13.565], [5.349, 4.508, 5.248], [6.988, 3.467, 7.082], [9.381, 1.155, 10.548], [0.211, 0.682, 12.823], [10.188, 5.199, 8.487], [9.614, 4.097, 7.448], [9.301, 9.373, 11.741], [8.946, 6.193, 8.771], [3.477, 3.138, 6.412], [2.488, 5.382, 11.371], [4.702, 2.614, 8.494], [5.618, 0.509, 11.993], [1.516, 7.983, 14.465], [4.246, 2.633, 10.108], [4.295, 1.884, 7.109], [6.925, 2.844, 13.682], [2.595, 9.152, 6.064], [4.532, 5.652, 7.424], [8.241, 4.316, 5.116], [0.747, 9.041, 7.983], [2.61, 2.993, 10.155], [2.327, 7.05, 11.552], [7.745, 7.643, 10.765], [1.589, 7.34, 12.969], [8.18, 1.117, 6.077], [0.695, 7.567, 5.705], [9.844, 1.242, 8.087], [0.072, 10.287, 5.884], [0.232, 5.026, 5.235], [1.105, 10.057, 10.375], [2.716, 5.594, 5.649], [6.854, 4.629, 5.93], [5.634, 1.477, 6.297], [7.288, 1.22, 8.488], [6.618, 9.88, 11.346], [9.772, 1.103, 6.435], [7.996, 9.197, 10.804], [5.046, 8.304, 6.877], [3.22, 8.6, 8.606], [7.587, 5.227, 10.674], [7.642, 6.487, 9.665], [6.85, 6.189, 6.44], [1.673, 8.87, 9.325], [0.929, 5.877, 7.663], [10.278, 2.436, 5.637], [10.368, 0.094, 11.394], [7.044, 1.832, 6.992], [10.16, 1.376, 16.554], [3.114, 3.008, 21.872], [3.867, 8.978, 18.427], [1.866, 6.499, 23.458], [5.969, 4.754, 23.882], [7.618, 4.076, 12.907], [1.165, 2.768, 16.442], [0.719, 4.75, 23.884], [1.866, 3.002, 23.458], [7.693, 1.078, 19.574], [8.364, 3.001, 21.872], [2.688, 10.487, 18.81], [10.162, 4.223, 16.75], [9.778, 8.25, 22.354], [7.116, 3.002, 23.458], [9.718, 9.929, 18.467], [1.353, 3.338, 20.155], [0.721, 8.25, 23.878], [4.528, 8.254, 22.354], [5.643, 10.003, 22.068], [5.66, 4.717, 20.155], [4.363, 4.601, 12.819], [10.384, 4.674, 20.293], [0.721, 1.252, 23.881], [8.363, 6.505, 21.871], [8.031, 3.179, 18.324], [5.48, 0.968, 15.671], [6.314, 9.677, 16.185], [3.162, 4.755, 23.83], [6.345, 2.796, 19.669], [0.392, 6.498, 22.068], [2.343, 4.908, 19.6], [10.481, 1.315, 20.297], [10.226, 8.12, 20.265], [6.522, 10.061, 20.086], [4.903, 8.387, 20.216], [0.394, 3.002, 22.068], [3.112, 10.001, 21.87], [2.923, 1.779, 16.0], [9.778, 4.75, 22.355], [3.094, 4.332, 16.481], [5.229, 1.213, 20.351], [1.067, 6.466, 19.787], [7.903, 8.526, 16.839], [8.413, 1.255, 23.83], [1.865, 10.0, 23.455], [8.928, 8.03, 18.478], [5.829, 9.877, 18.209], [5.885, 4.752, 16.409], [9.779, 1.252, 22.354], [5.97, 1.252, 23.883], [7.114, 6.503, 23.457], [7.843, 4.7, 16.986], [3.163, 8.252, 23.828], [0.188, 5.985, 16.013], [3.162, 1.254, 23.823], [7.621, 6.082, 18.401], [8.41, 4.753, 23.826], [4.528, 4.753, 22.355], [0.006, 6.728, 18.032], [8.414, 8.253, 23.83], [8.362, 10.004, 21.873], [6.009, 6.61, 19.567], [5.642, 3.002, 22.069], [3.113, 6.502, 21.871], [5.971, 8.255, 23.881], [5.263, 2.654, 18.081], [0.39, 10.001, 22.068], [5.417, 3.386, 14.135], [4.53, 1.252, 22.352], [7.116, 10.002, 23.459], [5.642, 6.504, 22.067], [2.26, 7.932, 19.225], [4.014, 6.065, 16.217], [3.603, 0.098, 14.957], [7.896, 2.488, 14.912], [9.477, 1.068, 14.49], [0.75, 5.088, 14.334], [0.571, 2.578, 14.508], [10.435, 7.889, 14.924], [7.421, 8.216, 19.805], [4.276, 9.048, 16.36], [8.675, 6.155, 15.808], [2.105, 7.036, 15.743], [0.94, 2.548, 18.42], [4.739, 6.894, 18.023], [1.019, 9.842, 19.785], [8.132, 9.978, 14.74], [3.778, 7.7, 11.57], [9.462, 1.49, 18.492], [2.054, 9.461, 14.45], [8.36, 7.922, 14.657], [4.725, 2.866, 16.242], [5.04, 7.896, 13.121]]}, "structure_after_r2SCAN": {"cell_angstrom": [10.5, 10.5, 29.0], "elements": "Si O Si O Si O Si Si O O O Si O Si O O O Si O O O O Si O Si O O O O Si O O O O O O Si Si Si Si Si O O O O O Si O O O O O O O O O Si O O O Si Si O O O Si O Si O O Si Si O O Hf Hf O O Hf O Hf O O O O Hf Hf O Hf O Hf O O Hf O O O O O Hf O Hf O O O O Hf O O O O Hf O O Hf O O Hf Hf O O Hf O Hf Hf O Hf O O O Hf O O O Hf O O O O O O Hf Hf O O Zr In O In O O O O O O O O O In O O Zr O Zr Zr In", "tags": "0101000011111101111111011001100100101110100001111000001000010100110100101212211221211221122211122111212111112212111122111222121212212212221212221111111111111111111111", "positions_angstrom": [[3.743, 9.258, 7.213], [4.931, 3.687, 10.994], [0.996, 9.025, 6.372], [4.672, 1.13, 10.828], [5.669, 6.847, 7.379], [3.729, 0.395, 7.427], [1.188, 6.043, 6.052], [9.689, 3.949, 5.821], [6.45, 7.899, 14.527], [4.789, 9.934, 12.977], [2.882, 3.3, 13.327], [8.714, 0.694, 9.09], [1.534, 7.449, 10.204], [1.578, 3.972, 10.69], [6.398, 7.084, 8.804], [6.009, 5.762, 12.432], [6.693, 1.349, 12.664], [7.536, 5.286, 12.174], [0.417, 4.523, 9.737], [8.421, 9.586, 9.204], [8.468, 6.352, 12.954], [0.719, 3.349, 11.901], [3.985, 4.706, 6.174], [4.228, 6.004, 14.114], [1.275, 3.47, 13.405], [5.349, 4.508, 5.248], [6.988, 3.467, 7.082], [9.375, 1.046, 10.534], [0.245, 0.478, 12.779], [10.188, 5.199, 8.487], [9.614, 4.097, 7.448], [9.301, 9.242, 11.642], [8.946, 6.193, 8.771], [3.477, 3.138, 6.412], [2.489, 5.235, 11.328], [4.702, 2.614, 8.494], [5.64, 0.359, 11.909], [1.651, 7.796, 14.428], [4.26, 2.554, 10.08], [4.295, 1.884, 7.109], [6.996, 2.652, 13.585], [2.595, 9.152, 6.064], [4.532, 5.652, 7.424], [8.241, 4.316, 5.116], [0.747, 9.041, 7.983], [2.63, 2.892, 10.078], [2.424, 6.908, 11.454], [7.711, 7.543, 10.776], [1.785, 7.263, 12.898], [8.18, 1.117, 6.077], [0.695, 7.567, 5.705], [9.844, 1.242, 8.087], [0.072, 10.287, 5.884], [0.232, 5.026, 5.235], [1.13, 9.974, 10.357], [2.716, 5.594, 5.649], [6.854, 4.629, 5.93], [5.634, 1.477, 6.297], [7.288, 1.22, 8.488], [6.616, 9.793, 11.163], [9.772, 1.103, 6.435], [8.0, 9.095, 10.697], [5.046, 8.304, 6.877], [3.22, 8.6, 8.606], [7.599, 5.086, 10.549], [7.62, 6.417, 9.643], [6.85, 6.189, 6.44], [1.685, 8.81, 9.307], [0.929, 5.877, 7.663], [10.278, 2.436, 5.637], [10.371, -0.034, 11.338], [7.044, 1.832, 6.992], [10.313, 1.064, 16.395], [3.477, 2.58, 21.665], [4.133, 8.603, 18.248], [2.228, 6.072, 23.251], [6.332, 4.327, 23.675], [7.747, 3.783, 12.726], [1.338, 2.466, 16.263], [1.082, 4.323, 23.678], [2.229, 2.574, 23.251], [7.951, 0.709, 19.42], [8.727, 2.574, 21.665], [2.908, 10.084, 18.585], [10.324, 3.916, 16.552], [10.14, 7.822, 22.147], [7.479, 2.575, 23.252], [9.908, 9.532, 18.259], [1.664, 2.92, 19.941], [1.084, 7.823, 23.672], [4.891, 7.826, 22.147], [6.006, 9.576, 21.862], [5.913, 4.316, 19.974], [4.393, 4.431, 12.742], [10.689, 4.248, 20.09], [1.084, 0.825, 23.674], [8.726, 6.078, 21.665], [8.208, 2.779, 18.098], [5.632, 0.685, 15.554], [6.519, 9.383, 16.0], [3.525, 4.328, 23.623], [6.575, 2.397, 19.467], [0.754, 6.071, 21.862], [2.627, 4.498, 19.378], [10.782, 0.889, 20.091], [10.501, 7.706, 20.052], [6.819, 9.652, 19.884], [5.194, 7.988, 20.015], [0.757, 2.575, 21.861], [3.475, 9.574, 21.664], [3.084, 1.516, 15.831], [10.141, 4.323, 22.148], [3.223, 4.055, 16.304], [5.499, 0.781, 20.141], [1.341, 6.049, 19.576], [8.062, 8.129, 16.654], [8.776, 0.828, 23.623], [2.228, 9.573, 23.248], [9.152, 7.608, 18.251], [6.08, 9.519, 18.022], [6.034, 4.43, 16.241], [10.142, 0.825, 22.147], [6.333, 0.825, 23.677], [7.477, 6.076, 23.25], [8.043, 4.269, 16.713], [3.526, 7.825, 23.622], [0.352, 5.683, 15.825], [3.525, 0.826, 23.616], [7.849, 5.66, 18.173], [8.773, 4.326, 23.62], [4.891, 4.326, 22.148], [0.248, 6.337, 17.849], [8.776, 7.825, 23.623], [8.725, 9.576, 21.666], [6.275, 6.2, 19.349], [6.005, 2.575, 21.863], [3.476, 6.075, 21.665], [6.334, 7.828, 23.674], [5.399, 2.33, 17.945], [0.752, 9.574, 21.861], [5.485, 3.189, 13.986], [4.893, 0.825, 22.146], [7.479, 9.575, 23.252], [6.005, 6.077, 21.86], [2.543, 7.504, 19.011], [4.168, 5.778, 16.079], [3.758, -0.195, 14.867], [7.945, 2.392, 14.882], [9.524, 0.85, 14.418], [0.928, 4.862, 14.13], [0.625, 2.364, 14.379], [10.564, 7.622, 14.822], [7.693, 7.801, 19.605], [4.482, 8.698, 16.182], [8.832, 5.816, 15.606], [2.237, 6.782, 15.642], [1.126, 2.205, 18.219], [4.992, 6.548, 17.829], [1.238, 9.422, 19.526], [8.23, 9.747, 14.705], [3.928, 7.428, 11.394], [9.684, 1.11, 18.334], [2.083, 9.301, 14.536], [8.52, 7.613, 14.519], [4.881, 2.582, 16.108], [5.186, 7.674, 12.938]]}, "run_times": ["melt and quench of 2 cells with the learned potential PET-MAD, 64 runs (166 atoms): 2,356 to 4,833 s each on 4 vCPUs (AMD EPYC, Intel Xeon).", "r²SCAN relaxation, 128 runs (166 atoms): 92 to 1,070 s each on 16 vCPUs (AMD EPYC, Intel Xeon).", "HSE06 single point, 4 runs (166 atoms): 469 to 972 s each on 16 vCPUs (AMD EPYC, Intel Xeon)."]}